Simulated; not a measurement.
{"formula": "Ba2Zn2P3", "space_group": "C2/m", "property": "electric field gradients and quadrupole couplings", "method": {"name": "r²SCAN+rVV10", "program": "dft", "known_error": "In our tests on 74 crystals, 83 quadrupole couplings of various elements lay typically 10% from the measured ones, and within 25% four times in five, though small ones can be far off."}, "notes": ["The gradients are for atoms at rest. Vzz is the tensor's principal value of largest size. A coupling is the size of eQVzz/h, for the isotope's tabulated quadrupole moment Q (Stone, IAEA, INDC(NDS)-0833, 2021). A site's number counts its element's sites in the structure's order."], "caution": "Some of these results are doubtful; see the notes after them.", "structure": {"cell": {"a": 16.617, "b": 4.233, "c": 11.965, "beta": 126.43}, "sites": [["Ba", "4i", 0.1103, 0, 0.4504], ["Ba", "4i", 0.2297, 0, 0.8331], ["Zn", "4i", 0.0845, 0, 0.1393], ["Zn", "4i", 0.464, 0, 0.1814], ["P", "4i", 0.1006, 0, 0.949], ["P", "4i", 0.361, 0, 0.7257], ["P", "4i", 0.4372, 0, 0.3856]], "relaxed_in": "r²SCAN+rVV10", "starting_structure": "a calculated one, made by putting other elements into a structure from the Materials Project or the Crystallography Open Database and relaxing it with the learned potential PET-OMat"}, "values": {"sites": {"Ba1": {"Vzz_1e21_V_per_m2": 5.4, "asymmetry": 0.66, "isotope": "137Ba", "quadrupole_coupling_size_MHz": 30.8, "highest_NQR_line_MHz": 16.5}, "Ba2": {"Vzz_1e21_V_per_m2": -8.61, "asymmetry": 0.19, "isotope": "137Ba", "quadrupole_coupling_size_MHz": 49.1, "highest_NQR_line_MHz": 24.7}, "Zn1": {"Vzz_1e21_V_per_m2": 3.25, "asymmetry": 0.45, "Vzz_axis": "towards a neighbouring P", "isotope": "67Zn", "quadrupole_coupling_size_MHz": 9.58, "highest_NQR_line_MHz": 2.77}, "Zn2": {"Vzz_1e21_V_per_m2": 4.74, "asymmetry": 0.25, "Vzz_axis": "at 70° to its shortest bond (to P)", "isotope": "67Zn", "quadrupole_coupling_size_MHz": 14.0, "highest_NQR_line_MHz": 4.14}, "P1": {"Vzz_1e21_V_per_m2": -2.41, "asymmetry": 0.07}, "P2": {"Vzz_1e21_V_per_m2": 2.73, "asymmetry": 0.99}, "P3": {"Vzz_1e21_V_per_m2": 10.8, "asymmetry": 0.67}}}, "ground_state": {"method": "r²SCAN+rVV10", "program": "dft", "energy_above_hull_meV_per_atom": 29, "magnetic_order": "none"}, "notes_on_the_results": {"notes": ["Where the asymmetry is near 1, Vzz's sign and axis say little.", "The remaining notes are on the crystal's structure and ground state.", "In r²SCAN+rVV10, a gap as narrow as this crystal's is often half the real one, or less."]}, "run_times": {"this_property": ["r²SCAN+rVV10 single point with electric field gradients (14 atoms, 120 k-points): 10 s on 16 vCPUs (AMD EPYC)."]}}